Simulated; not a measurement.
{"formula": "ZnCr5S8", "space_group": "I-4m2", "property": "magnetic ground state among collinear orders", "method": {"name": "r²SCAN", "program": "dft", "known_error": "On insulators without a U in our tests, it told rightly whether a magnet has a net moment or is an antiferromagnet in 124 of 135, missed measured ordered moments by 0.4 μB on average, and gave an order to 9 of 22 that really have none. Its competing phases and elements may have used one too. Put on one zero, their energies agreed within 0.13 meV per atom in nine of ten, but about one magnetic run in fifty ended in another state."}, "notes": ["The moments are spins alone, and a site's is that within a sphere whose radius is about 0.4 of its atom's shortest bond.", "A label such as Cr1 counts that element's sites, in the structure's order."], "caution": "Some of these results are doubtful; see the notes after them.", "values": {"magnetic_order": "ferromagnetic", "kind_of_order_is_decided_in_this_method": true, "net_moment_μB_per_formula_unit": 16.0, "magnetisation_T": 0.74, "site_moments_μB": {"Cr1": 3.22, "Cr2": 2.84, "S1": -0.1, "S2": -0.06}, "list_of_orders_from_another_structure_or_filling": [{"order": "parallel spins", "energy_meV_per_magnetic_atom": 0}, {"order": "spins opposed in 1/3 of the Cr2–Cr2 pairs at 3.55 Å and 1/3 of the Cr1–Cr2 pairs at 4.16 Å", "energy_meV_per_magnetic_atom": 16.6}, {"order": "spins opposed in 1/4 of the Cr2–Cr2 pairs at 3.55 Å and 1/4 of the Cr1–Cr2 pairs at 4.16 Å", "energy_meV_per_magnetic_atom": 20}]}, "structure": {"cell": {"a": 7.228, "c": 9.652}, "sites": [["Zn", "2a", 0, 0, 0], ["Cr", "2c", 0, 0.5, 0.25], ["Cr", "8i", 0.2506, 0, 0.3755], ["S", "8i", 0.2195, 0, 0.6263], ["S", "8i", 0.2746, 0, 0.1282]], "relaxed_in": "r²SCAN", "starting_structure": "a calculated one from the Alexandria database"}, "ground_state": {"method": "r²SCAN", "program": "dft", "energy_above_hull_meV_per_atom": 19}, "notes_on_the_results": {"notes": ["By their coarse meshes of k-points, the list's energies can be several meV off.", "The runs in the list of orders had another structure, spin state or filling of the orbitals than the ground state, so their energies don't measure the coupling of its spins.", "The crystal's relaxation began in space group F-43m with 14 atoms in the primitive cell, and didn't keep that symmetry.", "This is the lowest state found from ten collinear starts. The list's distances and energies, per Cr, are from rougher runs with fewer k-points, on the structure to which parallel spins first relaxed. With the two compared states relaxed and with the full k-points, the best other state lies 6.9 meV per Cr higher. The gap depends on the magnetic order: on the k-points of the final runs in r²SCAN, an order with opposed spins at +6.9 meV per Cr has a gap about 0.5 eV wider than the given order's. The list leaves out further states, from +27 up.", "Parallel spins gain 22 meV per Cr by a distortion that changes the crystal's symmetry, to which an opposed order led, and the comparison allows for that.", "Calculated moments can open a gap as narrow as this crystal's in one that is really a metal, as r²SCAN's do in TaSe₂, though a real gap may also be wider."]}}